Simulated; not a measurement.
{"formula": "Ba2Au6GaSi", "space_group": "Fm-3m", "property": "orbital make-up of the electronic states", "method": {"name": "r²SCAN, with Löwdin's projections of the states", "program": "our DFT code", "known_error": "In our tests on 61 crystals, our DFT code and VASP agreed within 0.05 eV on a centre and 1 point on a share nine times in ten, but another choice of orbitals often changes a share by 10 to 60% of itself, and typically moves a centre by 0.1 eV, or by 0.3 for an early metal's d and 0.7 for a metal's p."}, "notes": ["Our DFT code projects the states on free atoms' orbitals, made orthogonal by Löwdin's method, and our own script averages over energy, so counts and shares are approximate.", "A shell's centre is the mean energy of the middle 80% of its filled states, over all its element's atoms, and its marks are the means around their 10% and 90% points. Its count includes its share of the bonds, so a formally empty shell has one too.", "Energies are from the Fermi level, and states are counted down to −12 eV, or −17 for Ba 5p, Ga 4s, Ga 4p and Si 3p. A shell may have gaps between its marks, so its centre is a mean and needn't be a level. Weight in a distant band can pull a mark far out, and the centre too.", "Densities of states are of both spins, and are converged to about 5%, except beside narrow peaks and in dips. Those at the Fermi level are averaged over about 0.1 eV, so beside a steep edge they take in its tail.", "The empty d shell of Ba is projected on for the shares, and not for the counts.", "The d shell of Ba is wide enough to take in part of the neighbours' states, so its weight at the Fermi level can be too high.", "These states are calculated without spin–orbit coupling, which would split Au 5d and Ba 5p."], "caution": "Some of these results are doubtful; see the notes after them.", "values": {"filled_shells": {"Ba 5p": {"electrons_per_atom": 6.0, "centre_eV": -14.17, "lower_mark_eV": -14.2, "upper_mark_eV": -14.1}, "Au 5d": {"electrons_per_atom": 9.8, "centre_eV": -4.66, "lower_mark_eV": -5.8, "upper_mark_eV": -3.7}, "Ga 4s": {"electrons_per_atom": 1.3, "centre_eV": -7.4, "lower_mark_eV": -8.9, "upper_mark_eV": -2.0}, "Ga 4p": {"electrons_per_atom": 3.0, "centre_eV": -3.29, "lower_mark_eV": -6.4, "upper_mark_eV": -0.8}, "Si 3p": {"electrons_per_atom": 3.3, "centre_eV": -4.35, "lower_mark_eV": -6.9, "upper_mark_eV": -1.0}}, "states_at_the_fermi_level_per_eV_per_atom": 0.25, "mean_states_per_eV_per_atom_in_ranges_from_the_fermi_level": {"−1.5 to 0 eV": 0.23, "−0.3 to 0 eV": 0.23, "0 to 0.3 eV": 0.3, "0 to 1.5 eV": 0.48}, "shares_at_the_fermi_level_percent": {"Ba 5d": 29, "Ga 4p": 7, "Au 5d": 7, "Si 3p": 6, "Ga 4s": 2, "the rest": 49}, "states_at_the_fermi_level_per_eV_per_atom_of_its_element": {"Ba 5d": 0.36, "Au 5d": 0.028, "Ga 4s": 0.055, "Ga 4p": 0.19, "Si 3p": 0.16}}, "structure": {"cell": {"a": 9.962}, "sites": [["Ba", "8c", 0.25, 0.25, 0.25], ["Au", "24e", 0.2545, 0, 0], ["Ga", "4a", 0, 0, 0], ["Si", "4b", 0.5, 0.5, 0.5]], "relaxed_in": "r²SCAN", "starting_structure": "a calculated one from the Alexandria database"}, "ground_state": {"method": "r²SCAN", "program": "our DFT code", "energy_above_hull_meV_per_atom": 92, "magnetic_order": "none"}, "notes_on_the_results": {"notes": ["Within 1.5 eV of the Fermi level the density of states, per eV and atom and averaged over about 0.1 eV, is highest (0.76) at +1.35 eV. Within 1.5 eV of the Fermi level it is lowest (0.21) at −0.50 eV.", "The rest of the states lies in shells that aren't named, such as most elements' outer s, or in no orbital, as between the atoms. At the Fermi level it is so large that the named shells are a poor description. Most metals' empty p shells aren't projected on, so their neighbours' counts and shares take in part of that weight."]}, "run_times": {"this_property": ["Our DFT code, r²SCAN single point with density of states, 2 runs (10 atoms, 6×6×6 k-mesh, 12×12×12 k-mesh for the density of states): 29 to 46 s each on 4 vCPUs (AMD EPYC).", "Of these, the runs added for the analysis of the shells (methods run: r²SCAN) used 1.9 vCPU-minutes.", "Of these, the runs added for the analysis of the Fermi level (methods run: r²SCAN) used 3.1 vCPU-minutes.", "A calculation may also rest on runs that weren't added for it."]}}